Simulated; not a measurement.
{"series": "Reduction of Sn(IV) with 1 × L, at a net charge of +3, to Sn(II), with no proton", "what_changes": "the ligand L", "about": "These values are gathered from the members' own records, and the series may have further members that aren't given here. A pair of members is compared in the methods that have both. The methods disagree on it if two put it in opposite orders, each by more than any stated margin, and it's otherwise too close to tell if one is within that margin. Signs are counted likewise. A percentage is null where the mean size is within the margin. Agreement between methods doesn't show that they're right.", "quantities": [{"quantity": "standard potential against the hydrogen electrode, in V, with 12 outer waters", "methods_and_checks": ["Single points in def2-TZVPD and SMD water, with any CCSD(T) in a local approximation (DLPNO) and near its basis limit, on B3LYP-D4's structures and vibrations of the lowest forms that a learned potential proposed, at 25 °C. Any CCSD(T) has ωB97M-V's outer waters. All methods share their arrangements, which scatter by about 6 kJ/mol a solute, so small differences between members may be chance. Against 76 potentials that were measured, or follow from measured constants, ωB97M-V's values with 12 outer waters were 0.20 V off on average (34% of their mean size), with a mean error of +0.12. The other methods' average misses were: PBE0-D3(BJ) 0.19, r²SCAN-D4 0.31, CCSD(T) 0.08 (on 12). Between like-charged cases that differ only in the ion or the ligand, the 104 changes were off by 35% of their measured mean size, and 96% of the 83 of 0.2 V or more had the right sign. Within one oxidation state, the 46 changes were off by 14% of their measured mean size, and 100% of the 35 of 0.2 V or more had the right sign. The check of ωB97M-V, whose marks were 0.3 V, 50% and 85%, was passed."], "members": [{"member": "chloride", "note": "[SnCl(H₂O)₅]³⁺ + 2 e⁻ ⇌ [SnCl(H₂O)₃]⁺ + 2 H₂O.", "ωB97M-V": 0.27, "PBE0-D3(BJ)": 0.41, "r²SCAN-D4": 0.24, "CCSD(T)": 0.25}, {"member": "fluoride", "note": "[SnF(H₂O)₅]³⁺ + 2 e⁻ ⇌ [SnF(H₂O)₃]⁺ + 2 H₂O.", "ωB97M-V": 0.29, "PBE0-D3(BJ)": 0.4, "r²SCAN-D4": 0.24, "CCSD(T)": 0.25}], "agreement": {"margin": 0.05, "all methods": {"on_each_member's_sign": {"agree": 2, "disagree": 0}, "on_each_pair's_order": {"agree": 0, "disagree": 0, "too_close_to_tell": 1}}, "PBE0-D3(BJ) against ωB97M-V": {"on_each_member's_sign": {"agree": 2, "disagree": 0}, "on_each_pair's_order": {"agree": 0, "disagree": 0, "too_close_to_tell": 1}, "mean_difference": 0.125, "mean_absolute_difference_as_percent_of_the_mean_size": 44.6, "mean_absolute_difference_in_changes_between_members_as_percent_of_their_mean_size": null}, "r²SCAN-D4 against ωB97M-V": {"on_each_member's_sign": {"agree": 2, "disagree": 0}, "on_each_pair's_order": {"agree": 0, "disagree": 0, "too_close_to_tell": 1}, "mean_difference": -0.04, "mean_absolute_difference_as_percent_of_the_mean_size": 14.3, "mean_absolute_difference_in_changes_between_members_as_percent_of_their_mean_size": null}, "CCSD(T) against ωB97M-V": {"on_each_member's_sign": {"agree": 2, "disagree": 0}, "on_each_pair's_order": {"agree": 0, "disagree": 0, "too_close_to_tell": 1}, "mean_difference": -0.03, "mean_absolute_difference_as_percent_of_the_mean_size": 10.7, "mean_absolute_difference_in_changes_between_members_as_percent_of_their_mean_size": null}}}, {"quantity": "standard potential against the hydrogen electrode, in V, with no outer waters", "methods_and_checks": ["Single points in def2-TZVPD and SMD water, with any CCSD(T) in a local approximation (DLPNO) and near its basis limit, on B3LYP-D4's structures and vibrations of the lowest forms that a learned potential proposed, at 25 °C. Each species' form was chosen by ωB97M-V, allowing for outer waters, and so needn't be its lowest without them, or in another method. Against 76 potentials that were measured, or follow from measured constants, ωB97M-V's values with no outer waters were 0.47 V off on average (83% of their mean size), with a mean error of +0.43. The other methods' average misses were: PBE0-D3(BJ) 0.36, r²SCAN-D4 0.27, LC-ωPBE-D3(BJ) 0.44, CCSD(T) 0.29 (on 12). Between like-charged cases that differ only in the ion or the ligand, the 104 changes were off by 29% of their measured mean size, and 99% of the 83 of 0.2 V or more had the right sign. Within one oxidation state, the 46 changes were off by 18% of their measured mean size, and 100% of the 35 of 0.2 V or more had the right sign. The check of ωB97M-V, whose marks were 0.3 V, 50% and 85%, was missed."], "members": [{"member": "chloride", "note": "[SnCl(H₂O)₅]³⁺ + 2 e⁻ ⇌ [SnCl(H₂O)₃]⁺ + 2 H₂O.", "ωB97M-V": 1.23, "PBE0-D3(BJ)": 1.16, "r²SCAN-D4": 1.06, "LC-ωPBE-D3(BJ)": 0.96, "CCSD(T)": 1.11}, {"member": "fluoride", "note": "[SnF(H₂O)₅]³⁺ + 2 e⁻ ⇌ [SnF(H₂O)₃]⁺ + 2 H₂O.", "ωB97M-V": 1.19, "PBE0-D3(BJ)": 1.11, "r²SCAN-D4": 1.01, "LC-ωPBE-D3(BJ)": 0.92, "CCSD(T)": 1.06}], "agreement": {"margin": 0.05, "all methods": {"on_each_member's_sign": {"agree": 2, "disagree": 0}, "on_each_pair's_order": {"agree": 0, "disagree": 0, "too_close_to_tell": 1}}, "PBE0-D3(BJ) against ωB97M-V": {"on_each_member's_sign": {"agree": 2, "disagree": 0}, "on_each_pair's_order": {"agree": 0, "disagree": 0, "too_close_to_tell": 1}, "mean_difference": -0.075, "mean_absolute_difference_as_percent_of_the_mean_size": 6.2, "mean_absolute_difference_in_changes_between_members_as_percent_of_their_mean_size": null}, "r²SCAN-D4 against ωB97M-V": {"on_each_member's_sign": {"agree": 2, "disagree": 0}, "on_each_pair's_order": {"agree": 0, "disagree": 0, "too_close_to_tell": 1}, "mean_difference": -0.175, "mean_absolute_difference_as_percent_of_the_mean_size": 14.5, "mean_absolute_difference_in_changes_between_members_as_percent_of_their_mean_size": null}, "LC-ωPBE-D3(BJ) against ωB97M-V": {"on_each_member's_sign": {"agree": 2, "disagree": 0}, "on_each_pair's_order": {"agree": 0, "disagree": 0, "too_close_to_tell": 1}, "mean_difference": -0.27, "mean_absolute_difference_as_percent_of_the_mean_size": 22.3, "mean_absolute_difference_in_changes_between_members_as_percent_of_their_mean_size": null}, "CCSD(T) against ωB97M-V": {"on_each_member's_sign": {"agree": 2, "disagree": 0}, "on_each_pair's_order": {"agree": 0, "disagree": 0, "too_close_to_tell": 1}, "mean_difference": -0.125, "mean_absolute_difference_as_percent_of_the_mean_size": 10.3, "mean_absolute_difference_in_changes_between_members_as_percent_of_their_mean_size": null}}}]}